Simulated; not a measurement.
{"formula": "FrYS2", "space_group": "P6_3/mmc", "property": "refractive index and optical absorption", "method": {"name": "r²SCAN+rVV10 by independent particles, moved to HSE06's gap, without excitons, local fields, phonons or spin–orbit coupling", "program": "dft", "known_error": "In our tests on 54 crystals with direct gaps over 1.2 eV, it missed the refractive index measured below the gap by 3% on average, while Abbe numbers were about a quarter too high, and absorption near the edge was often only half the measured."}, "notes": ["The onsets share the error of HSE06's gap. In our tests on 150 semiconductors to which it gave 1 to 4 eV, HSE06 missed the measured gap by 0.3 eV on average, and was up to about 1 eV too narrow in ionic ones.", "The remaining notes are on the crystal's structure and ground state.", "Nearly all the compounds of Fr from which the hull is built are copies of like elements' compounds, so a missing competing phase is likelier than usual.", "The gap in r²SCAN+rVV10 is typically 20 to 30% too narrow, by our tests."], "caution": "Some of these results are doubtful; see the notes after them.", "values": {"refractive_index_at_long_wavelengths": 2.21, "electronic_permittivity": 4.9, "refractive_index_at_589_nm": 2.32, "refractive_index_at_589_nm_by_polarisation": {"across c": 2.33, "along c": 2.29}, "birefringence_at_long_wavelengths": 0.035, "birefringence_at_589_nm": 0.037, "abbe_number": 15, "onset_of_direct_absorption_at_1_per_μm_eV": 3.55, "onset_above_band_gap_eV": 0.53, "onset_of_direct_absorption_at_10_per_μm_eV": 3.74, "direct_absorption_at_589_nm_per_μm": 0, "efficiency_of_an_ideal_solar_cell_0.5_μm_thick_by_direct_absorption_percent": 0.9}, "structure": {"cell": {"a": 4.078, "c": 16.317}, "sites": [["Fr", "2c", "1/3", "2/3", 0.25], ["Y", "2a", 0, 0, 0], ["S", "4f", "1/3", "2/3", 0.5896]], "relaxed_in": "r²SCAN+rVV10", "starting_structure": "a guess, made by putting other elements into another crystal's structure, with its cell estimated from like compounds, by learned potentials and a fit to DFT's volumes"}, "ground_state": {"method": "r²SCAN+rVV10", "program": "dft", "energy_above_hull_meV_per_atom": 0, "magnetic_order": "none"}, "notes_on_the_results": {"notes": ["Every transition is moved up by 0.47 eV, which makes the least direct gap 3.50 eV, as in HSE06. The band gap in HSE06 is 3.02 eV, and without phonons nothing is absorbed between the two.", "The transition across r²SCAN+rVV10's least direct gap, at Γ, is allowed: its Kane energy 2|p|²/m is 2.45 eV, as a mean over polarisations (0.00 across c and 7.3 along c).", "Some polarisation reaches 1 per μm at 3.51 eV, and at 3.63 eV all of them do, a spread of 0.12 eV. By axis, it is first reached at 3.63 eV across c and 3.51 eV along c.", "Up to 10 eV, the mean ε₂, smoothed by 0.1 eV, has peaks of 5.3 at 4.6 eV, 8.2 at 6.8 eV and 7.9 at 7.6 eV.", "Sunlight (AM1.5G) offers 1.7 mA/cm² above the band gap of 3.02 eV, of which a film 500 nm thick on a mirror, with no reflection at its front, absorbs 0.4 by direct transitions. With only the radiative loss of a perfect absorber with that gap, a film's efficiency would be 0.9%. With so indirect a gap a real film also absorbs with a phonon's help, as silicon does, and could be far more efficient.", "Spin–orbit coupling, which is left out, narrows the least direct gap by 0.08 eV, and may move the onsets by as much."]}, "run_times": {"this_property": ["HSE06 single point (8 atoms, 72 k-points): 13 s on 16 vCPUs (Intel Xeon).", "r²SCAN+rVV10 single point with independent-particle optics, 2 runs (8 atoms, 98 k-points): 36 s (1 k-point for the optics, 28 empty bands) and 5.2 min (52 empty bands, k·p interpolation between the k-points) on 4 vCPUs (Intel Xeon).", "Together these used 27 vCPU-minutes."]}}